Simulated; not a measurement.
{"formula": "Sr5As2OSe", "space_group": "Cmc2_1", "property": "refractive index and optical absorption", "method": {"name": "r²SCAN+rVV10 by independent particles, moved to HSE06's gap, without excitons, local fields, phonons or spin–orbit coupling", "program": "dft", "known_error": "In our tests on 54 crystals with direct gaps over 1.2 eV, it missed the refractive index measured below the gap by 3% on average, while Abbe numbers were about a quarter too high, and absorption near the edge was often only half the measured."}, "notes": ["The onsets share the error of HSE06's gap. In our tests on 150 semiconductors to which it gave 1 to 4 eV, HSE06 missed the measured gap by 0.3 eV on average, and was up to about 1 eV too narrow in ionic ones.", "Coordinates of k are in the reciprocal axes of the conventional cell.", "The remaining notes are on the crystal's structure and ground state.", "The gap in r²SCAN+rVV10 is typically 20 to 30% too narrow, by our tests."], "caution": "Some of these results are doubtful; see the notes after them.", "values": {"refractive_index_at_long_wavelengths": 2.53, "electronic_permittivity": 6.38, "refractive_index_at_589_nm": 2.88, "refractive_index_at_589_nm_by_polarisation": {"along a": 2.76, "along b": 2.88, "along c": 3.01}, "birefringence_at_long_wavelengths": 0.053, "birefringence_at_589_nm": 0.247, "abbe_number": null, "onset_of_direct_absorption_at_1_per_μm_eV": 1.72, "onset_above_band_gap_eV": 0.11, "onset_of_direct_absorption_at_10_per_μm_eV": 2.61, "direct_absorption_at_589_nm_per_μm": 5.2, "efficiency_of_an_ideal_solar_cell_0.5_μm_thick_by_direct_absorption_percent": 26.1}, "structure": {"cell": {"a": 4.488, "b": 17.719, "c": 12.851}, "sites": [["Sr", "4a", 0, 0.0185, 0], ["Sr", "4a", 0, 0.1431, 0.2419], ["Sr", "4a", 0, 0.1611, 0.6039], ["Sr", "4a", 0, 0.2162, 0.9247], ["Sr", "4a", 0, 0.4839, 0.2305], ["As", "4a", 0, 0.3572, 0.568], ["As", "4a", 0, 0.3953, 0.9257], ["O", "4a", 0, 0.0269, 0.6698], ["Se", "4a", 0, 0.3125, 0.2622]], "relaxed_in": "r²SCAN+rVV10", "starting_structure": "a calculated one from the Alexandria database"}, "ground_state": {"method": "r²SCAN+rVV10", "program": "dft", "energy_above_hull_meV_per_atom": 86, "magnetic_order": "none"}, "notes_on_the_results": {"notes": ["Every transition is moved up by 0.30 eV, which makes the least direct gap 1.69 eV, as in HSE06. The band gap in HSE06 is 1.62 eV, and without phonons nothing is absorbed between the two.", "The transition across r²SCAN+rVV10's least direct gap, at the zone-boundary point k = (0, 1, 0), is allowed: its Kane energy 2|p|²/m is 1.79 eV, as a mean over polarisations (5.4 along a, 0.00 along b and 0.00 along c).", "Some polarisation reaches 1 per μm at 1.69 eV, and at 2.02 eV all of them do, a spread of 0.33 eV. By axis, it is first reached at 1.69 eV along a, 2.02 eV along b and 1.83 eV along c.", "Up to 9 eV, the mean ε₂, smoothed by 0.1 eV, has peaks of 7.9 at 3.9 eV and 7.2 at 4.9 eV.", "Light of 589 nm lies above the direct gap, so the index there is the real part of a complex one, which we haven't tested and which can change fast with the wavelength. The mean index rises by 0.1818 from 656 to 486 nm, for an Abbe number of 10.4, which doesn't count, since the crystal absorbs at or near those wavelengths.", "Sunlight (AM1.5G) offers 24.9 mA/cm² above the band gap of 1.62 eV, of which a film 500 nm thick on a mirror, with no reflection at its front, absorbs 21.5 by direct transitions. With only the radiative loss of a perfect absorber with that gap, a film's efficiency would be 26.1%."]}, "run_times": {"this_property": ["HSE06 single point with band energies (18 atoms, 48 k-points, bands at 1 k-point): 40 s on 32 vCPUs (AMD EPYC).", "r²SCAN+rVV10 single point with independent-particle optics (18 atoms, 40 k-points, 20-point k-mesh for the optics, 243 bands, k·p interpolation between the k-points): 3.3 min on 4 vCPUs (AMD EPYC).", "r²SCAN+rVV10 single point with independent-particle optics (18 atoms, 40 k-points, 1 k-point for the optics, 78 empty bands): 81 s on 4 vCPUs (AMD EPYC).", "Together these used 40 vCPU-minutes."]}}